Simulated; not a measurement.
{"formula": "Zr2RuZn3", "space_group": "R-3m", "property": "magnetic ground state among collinear orders", "method": {"name": "r²SCAN", "program": "dft", "known_error": "On metals with no moment on V to Ni or in an f shell in our tests, it told rightly whether a magnet has a net moment or is an antiferromagnet in 4 of 7, gave moments to 7 of 18 that have no magnetic order, and made weak magnets' moments several times too large. Its competing phases and elements may have used any of our builds. Put on one zero, their energies agreed within 0.13 meV per atom in nine of ten, but about one magnetic run in fifty ended in another state."}, "notes": ["The moments are spins alone, and a site's is that within a sphere whose radius is about 0.4 of its atom's shortest bond.", "The polarisation is averaged over about 0.1 eV."], "caution": "Some of these results are doubtful; see the notes after them.", "values": {"magnetic_order": "ferrimagnetic", "kind_of_order_is_decided_in_this_method": true, "net_moment_μB_per_formula_unit": 1.17, "magnetisation_T": 0.14, "site_moments_μB": {"Zr": 0.43, "Ru": -0.23}, "spin_polarisation_at_fermi_level_percent": 0, "list_of_orders": [{"order": "the ground state's order (spins opposed in all of the Ru–Zr pairs at 3.00 Å, none of the Zr–Zr pairs at 3.13 Å and none at 3.27 Å)", "energy_meV_per_magnetic_atom": 0}, {"order": "spins opposed in all of the Ru–Zr pairs at 3.00 Å, none of the Zr–Zr pairs at 3.13 Å and all at 3.27 Å (0.3 μB on Zr)", "energy_meV_per_magnetic_atom": 11.1}, {"order": "spins opposed in 2/3 of the Zr–Zr pairs at 3.13 Å and none at 3.27 Å (0.2 μB on Zr and 0.1 μB on Ru)", "energy_meV_per_magnetic_atom": 18.4}]}, "structure": {"cell": {"a": 5.124, "c": 12.921}, "sites": [["Zr", "6c", 0, 0, 0.3734], ["Ru", "3a", 0, 0, 0], ["Zn", "9d", 0.5, 0, 0.5]], "relaxed_in": "r²SCAN", "starting_structure": "a calculated one from the Alexandria database"}, "ground_state": {"method": "r²SCAN", "program": "dft", "energy_above_hull_meV_per_atom": 85}, "notes_on_the_results": {"notes": ["By their coarse meshes of k-points, the list's energies can be several meV off.", "Spins are opposed in all of the Ru–Zr pairs at 3.00 Å and in none of the Zr–Zr pairs at 3.13 Å. DFT often gives a metal weak moments that the real one lacks, so this one's may not be real.", "This is the lowest state found from 11 collinear starts. The list's distances and energies, per Zr or Ru atom, are from rougher runs with fewer k-points, on the structure relaxed from parallel spins. Some spins of a parallel start turned over by themselves, so there is no relaxed parallel state to compare with. The list leaves out the state without moments, which lies at +23."]}}